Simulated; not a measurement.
{"formula": "CaPdGe", "space_group": "P-6m2", "property": "band gap", "method": {"name": "HSE06, without phonons or spin–orbit coupling", "program": "dft", "known_error": "In our tests HSE06 closed several narrow gaps, of up to 0.3 eV, and an optical one of 0.75 eV. A zero can also be false where the real crystal has a lower symmetry."}, "structure": {"cell": {"a": 4.338, "c": 3.84}, "sites": [["Ca", "1a", 0, 0, 0], ["Pd", "1d", "1/3", "2/3", 0.5], ["Ge", "1f", "2/3", "1/3", 0.5]], "relaxed_in": "r²SCAN", "starting_structure": "a calculated one from the Alexandria database"}, "values": {"band_gap_eV": 0.0}, "ground_state": {"method": "r²SCAN", "program": "dft", "energy_above_hull_meV_per_atom": 64, "band_gap_eV": 0.0, "magnetic_order": "none"}, "notes_on_the_results": {"notes": ["The remaining notes are on the crystal's structure and ground state.", "The crystal lies 64 meV per atom above another structure of this formula, one from OQMD in space group Imm2."]}, "run_times": {"this_property": ["HSE06 single point with band energies (3 atoms, 252 k-points, bands at 6 k-points): 15 s on 16 vCPUs (Intel Xeon)."]}}